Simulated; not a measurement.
{"material": "Pd₃P on InAlAs₂(001)", "family": "metallic compounds on III–V and II–VI semiconductors", "design": {"semiconductor": "InAlAs2", "face": "(001)", "contact": "Pd3P"}, "name": "Pd₃P on InAlAs₂(001)", "semiconductor": "InAlAs2", "semiconductor_face": "(001)", "contact": "Pd3P", "contact_structure": "relaxed from COD 1539070", "contact_space_group": "Pnma", "spin": "none, so any magnetic order is left out", "terminating_element": null, "segregated_element": null, "method": "Periodic cells of alternating semiconductor and contact, each with two interfaces and its own orientation of the contact, which takes the strain. The learned potential PET-MAD chose each cell's endings and arrangement. Our DFT code then relaxed all but the semiconductor's middle in r²SCAN (with that build's own PAW datasets, at 480 eV). That build's own runs of the bulk crystals set its energies and levels against tables of the crystals' lattices, energies of formation and HSE06 band edges. Those tables and the comparison with measurements were made beforehand, with older builds of our DFT code. A barrier joins r²SCAN's Fermi level to the bulk's HSE06 band edges through the electrostatic potential in that middle, with spin–orbit coupling in the valence edge. It and the interface energy are means of the cell's two interfaces. The interface energy is against the bulk semiconductor and the strained contact, whose strain energy is the learned potential's, at the chemical potentials given, which are in the middle of any range that is left free, and against the pure element for any added atoms. That with no reservoir has each cell at the potentials that favour it least, of those that the two crystals allow with the difference between the two mixed elements held as given. A relaxation has settled once its forces are under 0.12 eV/Å and the next step promises under 0.03 eV, or once they are under 0.35 eV/Å and two steps have gained under 0.03 eV.", "check_against_measurements": {"summary": "This method failed its comparison with measurements on such contacts. Against 47 published barriers of cleanly laid contacts on III–V crystals, nearly all pure metals and two on an antimony-covered face, it was 0.30 eV off (root mean square), and 0.19 eV too low on average. The difference between two contacts on one crystal was 0.22 eV off, which is worse than the 0.17 eV of predicting none, though the difference between two semiconductors under one metal did beat that. These compounds, the ordered alloys and interface energies are unchecked. So these values are this method's, and aren't known to be a real contact's.", "properties": {}}, "notes": ["arsenic's chemical potential is against its layers as r²SCAN relaxed them, which lie much further apart than in grey arsenic", "every interface is clean and at 0 K; the search lets the outer 3 to 4 Å of each crystal mix, which for a reactive metal can take up most or all of the contact, as that may be only 11 Å thick", "the search is short and can miss the lowest arrangement, and the barriers have no image lowering or band bending", "the k-mesh is shifted to leave out the zone's centre, so states at a band's very edge aren't sampled; a negative barrier means that the Fermi level lies in the band, and its size is rough", "VASP supplied the band edges' small steps from the k-mesh to the true extrema, and the spin–orbit shift", "the two mixed elements' chemical potentials differ as the energies of formation of InAs and AlAs do, or as nearly as the contact allows", "InAlAs₂ is an ordered crystal, which stands for the alloy with equal parts"], "caution": "Some of these results are doubtful; see the notes after them.", "electron_barrier_eV": 0.65, "hole_barrier_eV": 0.71, "hse06_band_gap_eV": 1.36, "interface_energy_J_per_m2": 0.61, "interface_energy_with_no_reservoir_J_per_m2": 1.09, "values_are": "means over the cells", "cells_without_a_result": 0, "barrier_standard_error_eV": 0.1, "barrier_standard_error_is": "from the 0.14 eV by which such a contact's cells usually scatter", "chemical_potentials_against_the_elements_eV": {"In": -0.37, "Al": -0.85, "As": -0.37, "Pd": -0.35, "P": -1.04}, "cells": [{"contact_face": "(011)", "contact_strains_percent": [-2.3, -3.2], "area_angstrom2": 103.6, "formula": "Al25As48In30P20Pd70", "electron_barrier_eV": 0.67, "hole_barrier_eV": 0.69, "interface_energy_J_per_m2": 0.61, "rough_electron_barriers_at_the_semiconductors_upper_and_lower_faces_from_the_field_in_its_middle_eV": [0.72, 0.62], "k_mesh": [4, 2, 1], "largest_force_eV_per_angstrom": 0.082, "relaxation_settled": true, "thickest_mixed_layer_angstrom": 1.0, "contact_atoms": 90, "contact_atoms_over_3.6_angstrom_from_the_semiconductors": 51, "structure_from_the_learned_potential": {"lattice_angstrom": [[4.156, 4.156, 0.0], [-12.467, 12.467, 0.0], [0.38, -1.888, 37.869]], "species": ["Pd", "Pd", "Pd", "Pd", "Pd", "Pd", "Pd", "Pd", "Pd", "Pd", "Pd", "P", "P", "P", "Pd", "P", "Pd", "Pd", "Pd", "Pd", "Pd", "In", "Pd", "In", "Pd", "In", "Pd", "In", "Pd", "In", "In", "As", "As", "As", "As", "As", "As", "Al", "Al", "Al", "Al", "Al", "Al", "As", "As", "As", "As", "As", "As", "In", "In", "In", "In", "In", "In", "As", "As", "As", "As", "As", "As", "Al", "Al", "Al", "Al", "Al", "Al", "As", "As", "As", "As", "As", "As", "In", "In", "In", "In", "In", "In", "As", "As", "As", "As", "As", "As", "Al", "Al", "Al", "Al", "Al", "Al", "As", "As", "As", "As", "As", "As", "In", "In", "In", "In", "In", "In", "As", "As", "As", "As", "As", "As", "Al", "Al", "Al", "Al", "Al", "Al", "As", "As", "As", "As", "As", "As", "Al", "In", "In", "In", "In", "In", "Pd", "Pd", "Pd", "Pd", "Pd", "Pd", "In", "Pd", "Pd", "Pd", "Pd", "Pd", "Pd", "Pd", "P", "P", "P", "P", "Pd", "Pd", "Pd", "Pd", "Pd", "Pd", "Pd", "Pd", "P", "P", "P", "P", "Pd", "Pd", "Pd", "Pd", "Pd", "Pd", "Pd", "Pd", "Pd", "Pd", "Pd", "Pd", "Pd", "Pd", "Pd", "Pd", "P", "P", "P", "P", "Pd", "Pd", "Pd", "Pd", "Pd", "Pd", "Pd", "Pd", "P", "P", "P", "P", "Pd", "Pd", "Pd", "Pd"], "cartesian_positions_angstrom": [[-9.102, 13.306, -14.553], [-2.761, 7.037, -14.388], [2.135, 5.793, -14.326], [-4.139, 12.104, -14.079], [-4.285, 4.491, -13.681], [-6.475, 14.855, -13.427], [0.457, 3.141, -13.43], [-5.535, 9.669, -12.965], [-2.639, 9.459, -12.694], [3.302, 3.304, -12.988], [-0.475, 5.807, -13.095], [-6.534, 7.638, -12.61], [-8.81, 12.04, -12.691], [-2.667, 5.658, -12.493], [-6.54, 12.291, -12.352], [-0.716, 1.371, -12.318], [-10.838, 13.261, -12.362], [-2.163, 3.413, -12.189], [-4.321, 7.238, -11.987], [-8.311, 9.858, -12.065], [1.44, 4.89, -11.385], [-0.739, 7.745, -11.248], [-3.977, 11.444, -11.026], [-6.49, 14.473, -10.626], [-8.764, 12.52, -10.426], [2.078, 2.447, -10.382], [4.064, 4.325, -10.238], [-6.388, 10.455, -10.288], [-1.994, 5.613, -10.242], [-6.108, 5.852, -10.022], [-2.034, 2.772, -9.632], [-8.293, 14.528, -8.645], [-4.217, 10.374, -8.62], [-8.492, 10.332, -8.693], [-3.897, 6.177, -8.67], [-0.185, 6.22, -8.546], [0.208, 2.191, -8.478], [-4.181, 12.451, -7.261], [-8.326, 12.388, -7.304], [-0.049, 8.33, -7.225], [-4.159, 8.241, -7.304], [0.045, 0.025, -7.293], [0.046, 4.242, -7.118], [-6.257, 12.463, -5.925], [-10.369, 12.462, -5.919], [-2.12, 8.329, -5.897], [-6.238, 8.303, -5.944], [2.157, 4.165, -5.889], [-2.098, 4.145, -5.887], [-6.233, 10.389, -4.298], [-6.233, 14.545, -4.298], [-2.078, 6.233, -4.298], [-6.233, 6.233, -4.298], [2.078, 2.078, -4.298], [2.078, 6.233, -4.298], [-4.156, 10.389, -2.695], [-8.311, 10.389, -2.695], [-0.0, 6.233, -2.695], [-4.156, 6.233, -2.695], [-8.311, 14.545, -2.695], [0.0, 2.078, -2.695], [-4.156, 12.467, -1.348], [-8.311, 12.467, -1.348], [-0.0, 8.311, -1.348], [-4.156, 8.311, -1.348], [0.0, 0.0, -1.348], [-0.0, 4.156, -1.348], [-6.233, 12.467, 0.0], [-10.389, 12.467, 0.0], [-2.078, 8.311, 0.0], [-6.233, 8.311, 0.0], [2.078, 4.156, 0.0], [-2.078, 4.156, 0.0], [-6.233, 10.389, 1.603], [-6.233, 14.545, 1.603], [-2.078, 6.233, 1.603], [-6.233, 6.233, 1.603], [2.078, 2.078, 1.603], [2.078, 6.233, 1.603], [-4.156, 10.389, 3.206], [-8.311, 10.389, 3.206], [-0.0, 6.233, 3.206], [-4.156, 6.233, 3.206], [-8.311, 14.545, 3.206], [0.0, 2.078, 3.206], [-4.156, 12.467, 4.554], [-8.311, 12.467, 4.554], [-0.0, 8.311, 4.554], [-4.156, 8.311, 4.554], [0.0, 0.0, 4.554], [-0.0, 4.156, 4.554], [-6.224, 12.449, 5.92], [-10.379, 12.416, 5.894], [-2.077, 8.324, 5.916], [-6.228, 8.319, 5.921], [2.072, 4.151, 5.876], [-2.096, 4.174, 5.898], [-10.38, 14.52, 7.438], [1.982, 6.232, 7.463], [-2.135, 6.244, 7.518], [-10.337, 10.361, 7.54], [-6.194, 6.246, 7.534], [-6.203, 10.388, 7.552], [-0.036, 2.045, 8.956], [-8.32, 14.544, 9.066], [-0.064, 6.192, 9.12], [-4.103, 10.382, 9.16], [-8.267, 10.357, 9.199], [-4.155, 6.27, 9.213], [4.076, 4.192, 10.345], [-0.04, 4.03, 10.364], [-8.325, 12.504, 10.448], [-0.045, 8.276, 10.468], [-8.192, 8.251, 10.565], [-4.098, 8.373, 10.606], [-10.494, 12.63, 11.71], [2.007, 4.148, 11.706], [-2.096, 3.878, 11.758], [-6.209, 12.578, 11.808], [-6.141, 8.452, 12.012], [-2.005, 8.351, 11.97], [-10.545, 10.616, 13.056], [-1.784, 5.942, 13.244], [-9.901, 14.754, 13.494], [-5.042, 6.438, 13.542], [1.681, 6.066, 13.567], [-7.314, 10.994, 13.695], [-11.796, 12.654, 14.079], [-5.052, 12.999, 14.208], [-6.43, 8.575, 14.54], [-1.737, 8.261, 14.574], [-0.001, 2.987, 14.452], [-7.788, 13.714, 14.784], [-4.138, 10.44, 14.948], [-9.462, 11.477, 15.285], [-3.312, 5.562, 15.433], [-0.343, 5.618, 15.535], [2.258, 4.374, 15.54], [-4.097, 8.065, 16.204], [-6.404, 11.561, 16.236], [-10.205, 14.056, 16.164], [-0.042, 1.411, 16.083], [-0.197, 7.838, 16.265], [-6.255, 13.913, 16.502], [-6.319, 7.766, 16.7], [-2.09, 3.043, 16.379], [-8.149, 9.253, 16.861], [-7.785, 15.806, 16.851], [-1.676, 9.683, 16.951], [-1.892, 6.958, 17.599], [0.528, 3.292, 17.465], [-8.077, 13.17, 17.791], [-5.594, 9.544, 17.976], [-1.285, 4.717, 17.845], [-7.498, 10.986, 18.388], [-9.65, 15.268, 18.181], [-3.376, 8.953, 18.365], [3.06, 5.095, 18.306], [-3.117, 11.222, 18.758], [-3.505, 4.49, 18.361], [-9.763, 10.759, 18.598], [-10.736, 13.366, 18.904], [-4.463, 7.059, 19.077], [0.401, 5.916, 18.907], [-5.68, 12.173, 19.13], [-8.156, 14.978, 19.961], [-1.798, 8.699, 19.994], [-1.115, 3.43, 19.812], [-7.296, 9.578, 20.237], [-8.214, 12.193, 20.572], [-2.074, 5.981, 20.473], [1.693, 3.455, 20.268], [-4.443, 9.586, 20.668], [1.95, 5.722, 20.642], [-4.286, 11.882, 20.981], [-10.497, 11.981, 20.765], [-4.286, 5.794, 21.002], [-5.798, 13.84, 21.379], [0.489, 7.689, 21.224], [0.03, 1.033, 21.112], [-6.178, 7.173, 21.506], [0.18, 4.969, 21.999], [-6.041, 11.181, 22.321], [-9.851, 13.836, 22.098], [-3.553, 7.528, 22.426], [0.736, 2.759, 22.625], [-5.443, 8.973, 22.85], [-7.622, 13.316, 22.74], [-1.298, 6.936, 22.497], [-7.385, 15.569, 22.841], [-1.056, 9.189, 23.127], [-1.534, 2.486, 22.78], [-7.708, 8.814, 23.095]]}, "structure_relaxed_in_r2scan": {"lattice_angstrom": [[4.156, 4.156, 0.0], [-12.467, 12.467, 0.0], [0.381, -1.893, 37.936]], "species": ["Pd", "Pd", "Pd", "Pd", "Pd", "Pd", "Pd", "Pd", "Pd", "Pd", "Pd", "P", "P", "P", "Pd", "P", "Pd", "Pd", "Pd", "Pd", "Pd", "In", "Pd", "In", "Pd", "In", "Pd", "In", "Pd", "In", "In", "As", "As", "As", "As", "As", "As", "Al", "Al", "Al", "Al", "Al", "Al", "As", "As", "As", "As", "As", "As", "In", "In", "In", "In", "In", "In", "As", "As", "As", "As", "As", "As", "Al", "Al", "Al", "Al", "Al", "Al", "As", "As", "As", "As", "As", "As", "In", "In", "In", "In", "In", "In", "As", "As", "As", "As", "As", "As", "Al", "Al", "Al", "Al", "Al", "Al", "As", "As", "As", "As", "As", "As", "In", "In", "In", "In", "In", "In", "As", "As", "As", "As", "As", "As", "Al", "Al", "Al", "Al", "Al", "Al", "As", "As", "As", "As", "As", "As", "Al", "In", "In", "In", "In", "In", "Pd", "Pd", "Pd", "Pd", "Pd", "Pd", "In", "Pd", "Pd", "Pd", "Pd", "Pd", "Pd", "Pd", "P", "P", "P", "P", "Pd", "Pd", "Pd", "Pd", "Pd", "Pd", "Pd", "Pd", "P", "P", "P", "P", "Pd", "Pd", "Pd", "Pd", "Pd", "Pd", "Pd", "Pd", "Pd", "Pd", "Pd", "Pd", "Pd", "Pd", "Pd", "Pd", "P", "P", "P", "P", "Pd", "Pd", "Pd", "Pd", "Pd", "Pd", "Pd", "Pd", "P", "P", "P", "P", "Pd", "Pd", "Pd", "Pd"], "cartesian_positions_angstrom": [[-9.068, 13.301, -14.536], [-2.806, 7.007, -14.338], [2.157, 5.803, -14.357], [-4.062, 12.013, -14.096], [-4.251, 4.496, -13.696], [-6.521, 14.838, -13.373], [0.435, 3.137, -13.477], [-5.541, 9.562, -13.007], [-2.654, 9.385, -12.684], [3.294, 3.318, -13.012], [-0.457, 5.809, -13.12], [-6.444, 7.518, -12.604], [-8.87, 12.013, -12.671], [-2.631, 5.633, -12.472], [-6.571, 12.238, -12.45], [-0.718, 1.368, -12.332], [-10.854, 13.327, -12.449], [-2.135, 3.398, -12.201], [-4.279, 7.161, -11.813], [-8.33, 9.814, -12.148], [1.442, 4.871, -11.421], [-0.662, 7.733, -11.249], [-4.013, 11.399, -11.105], [-6.39, 14.323, -10.524], [-8.83, 12.542, -10.46], [2.066, 2.425, -10.375], [4.09, 4.237, -10.333], [-6.427, 10.41, -10.342], [-2.056, 5.704, -10.226], [-6.158, 5.815, -10.026], [-2.026, 2.753, -9.654], [-8.282, 14.528, -8.624], [-4.245, 10.422, -8.645], [-8.452, 10.364, -8.629], [-3.964, 6.201, -8.647], [-0.172, 6.235, -8.535], [0.203, 2.194, -8.474], [-4.176, 12.466, -7.244], [-8.314, 12.417, -7.261], [-0.053, 8.329, -7.22], [-4.18, 8.278, -7.307], [0.044, 0.025, -7.295], [0.05, 4.241, -7.123], [-6.247, 12.464, -5.902], [-10.376, 12.467, -5.91], [-2.134, 8.334, -5.894], [-6.239, 8.309, -5.925], [2.158, 4.172, -5.885], [-2.096, 4.153, -5.886], [-6.233, 10.389, -4.298], [-6.233, 14.545, -4.298], [-2.078, 6.233, -4.298], [-6.233, 6.233, -4.298], [2.078, 2.078, -4.298], [2.078, 6.233, -4.298], [-4.156, 10.389, -2.695], [-8.311, 10.389, -2.695], [0.0, 6.233, -2.695], [-4.156, 6.233, -2.695], [-8.311, 14.545, -2.695], [0.0, 2.078, -2.695], [-4.156, 12.467, -1.348], [-8.311, 12.467, -1.348], [0.0, 8.311, -1.348], [-4.156, 8.311, -1.348], [0.0, 0.0, -1.348], [0.0, 4.156, -1.348], [-6.233, 12.467, 0.0], [-10.389, 12.467, 0.0], [-2.078, 8.311, 0.0], [-6.233, 8.311, 0.0], [2.078, 4.156, 0.0], [-2.078, 4.156, 0.0], [-6.233, 10.389, 1.603], [-6.233, 14.545, 1.603], [-2.078, 6.233, 1.603], [-6.233, 6.233, 1.603], [2.078, 2.078, 1.603], [2.078, 6.233, 1.603], [-4.156, 10.389, 3.206], [-8.311, 10.389, 3.206], [0.0, 6.233, 3.206], [-4.156, 6.233, 3.206], [-8.311, 14.545, 3.206], [0.0, 2.078, 3.206], [-4.156, 12.467, 4.554], [-8.311, 12.467, 4.554], [0.0, 8.311, 4.554], [-4.156, 8.311, 4.554], [0.0, 0.0, 4.554], [0.0, 4.156, 4.554], [-6.226, 12.448, 5.917], [-10.382, 12.41, 5.889], [-2.075, 8.328, 5.909], [-6.228, 8.322, 5.92], [2.071, 4.15, 5.871], [-2.094, 4.176, 5.891], [-10.384, 14.514, 7.423], [1.987, 6.233, 7.45], [-2.119, 6.248, 7.508], [-10.341, 10.355, 7.542], [-6.194, 6.247, 7.531], [-6.203, 10.388, 7.555], [-0.039, 2.046, 8.936], [-8.335, 14.522, 9.044], [-0.05, 6.193, 9.104], [-4.1, 10.384, 9.15], [-8.272, 10.358, 9.193], [-4.141, 6.277, 9.183], [4.066, 4.178, 10.307], [-0.032, 4.028, 10.356], [-8.343, 12.5, 10.455], [-0.005, 8.289, 10.446], [-8.201, 8.253, 10.562], [-4.076, 8.368, 10.589], [-10.527, 12.602, 11.673], [2.02, 4.126, 11.678], [-2.074, 3.874, 11.744], [-6.22, 12.582, 11.776], [-6.121, 8.471, 11.982], [-1.974, 8.334, 11.917], [-10.55, 10.611, 13.034], [-1.735, 5.934, 13.244], [-9.912, 14.709, 13.461], [-5.028, 6.431, 13.463], [1.697, 6.032, 13.532], [-7.298, 11.032, 13.732], [-11.804, 12.714, 14.07], [-5.068, 12.962, 14.178], [-6.403, 8.59, 14.493], [-1.82, 8.306, 14.52], [-0.023, 3.05, 14.44], [-7.781, 13.743, 14.794], [-4.101, 10.412, 14.836], [-9.511, 11.495, 15.208], [-3.33, 5.567, 15.384], [-0.351, 5.659, 15.586], [2.228, 4.391, 15.556], [-4.106, 8.064, 16.219], [-6.337, 11.574, 16.299], [-10.213, 14.059, 16.179], [-0.066, 1.455, 16.044], [-0.261, 7.885, 16.229], [-6.263, 13.959, 16.508], [-6.353, 7.791, 16.658], [-2.111, 3.053, 16.363], [-8.15, 9.303, 16.828], [-7.799, 15.84, 16.828], [-1.721, 9.701, 16.892], [-1.881, 6.965, 17.655], [0.529, 3.247, 17.527], [-8.054, 13.172, 17.831], [-5.6, 9.494, 18.052], [-1.286, 4.7, 17.826], [-7.488, 10.964, 18.415], [-9.629, 15.262, 18.184], [-3.351, 8.912, 18.364], [3.001, 5.097, 18.294], [-3.175, 11.204, 18.718], [-3.526, 4.516, 18.31], [-9.758, 10.804, 18.577], [-10.759, 13.384, 18.912], [-4.482, 7.058, 19.104], [0.381, 5.91, 18.937], [-5.701, 12.181, 19.165], [-8.152, 14.972, 19.961], [-1.79, 8.715, 19.982], [-1.132, 3.443, 19.805], [-7.248, 9.576, 20.255], [-8.201, 12.16, 20.645], [-2.081, 5.969, 20.554], [1.733, 3.467, 20.343], [-4.363, 9.601, 20.768], [1.909, 5.761, 20.67], [-4.284, 11.907, 20.995], [-10.511, 12.027, 20.769], [-4.31, 5.807, 21.031], [-5.776, 13.862, 21.362], [0.452, 7.687, 21.218], [0.02, 1.051, 21.102], [-6.166, 7.219, 21.505], [0.2, 4.958, 22.078], [-5.972, 11.188, 22.421], [-9.834, 13.788, 22.191], [-3.55, 7.468, 22.495], [0.763, 2.735, 22.656], [-5.426, 8.95, 22.93], [-7.555, 13.276, 22.763], [-1.279, 6.854, 22.589], [-7.399, 15.548, 22.819], [-1.087, 9.136, 23.127], [-1.527, 2.544, 22.75], [-7.713, 8.83, 23.107]]}}, {"contact_face": "(111)", "contact_strains_percent": [6.0, -3.1], "area_angstrom2": 69.1, "formula": "Al16As34In20P12Pd46", "electron_barrier_eV": 0.63, "hole_barrier_eV": 0.73, "interface_energy_J_per_m2": 0.62, "depth_of_the_deepest_atom_whose_bonding_differs_from_the_bulks_angstrom": 4.5, "k_mesh": [4, 4, 1], "largest_force_eV_per_angstrom": 0.095, "relaxation_settled": true, "thickest_mixed_layer_angstrom": 1.8, "contact_atoms": 58, "contact_atoms_over_3.6_angstrom_from_the_semiconductors": 27, "structure_from_the_learned_potential": {"lattice_angstrom": [[-8.311, -0.0, 0.0], [-4.156, -8.311, 0.0], [1.25, 2.836, 37.566]], "species": ["Pd", "P", "Pd", "P", "Pd", "Pd", "P", "Pd", "P", "Pd", "Pd", "Pd", "Pd", "Pd", "Pd", "Pd", "As", "In", "As", "In", "In", "Pd", "As", "Pd", "As", "As", "In", "Al", "Al", "Al", "Al", "As", "As", "As", "As", "As", "In", "In", "In", "In", "As", "As", "As", "As", "Al", "Al", "Al", "Al", "As", "As", "As", "As", "In", "In", "In", "In", "As", "As", "As", "As", "Al", "Al", "Al", "Al", "As", "As", "As", "As", "In", "In", "In", "In", "As", "As", "As", "As", "Al", "Al", "Al", "Al", "As", "As", "As", "As", "Pd", "Pd", "In", "In", "In", "Pd", "Pd", "Pd", "In", "Pd", "Pd", "Pd", "Pd", "P", "Pd", "Pd", "P", "Pd", "Pd", "P", "P", "Pd", "Pd", "Pd", "Pd", "Pd", "Pd", "Pd", "Pd", "P", "P", "Pd", "Pd", "Pd", "Pd", "P", "P", "Pd", "Pd", "Pd", "Pd", "Pd", "Pd", "Pd"], "cartesian_positions_angstrom": [[-4.713, -1.185, -14.765], [-5.325, -3.594, -14.587], [-6.496, -7.68, -14.356], [-9.318, -3.376, -14.305], [-7.741, -5.132, -14.182], [-10.518, -5.908, -13.874], [-8.727, -7.357, -13.55], [-3.235, -3.279, -13.498], [-4.259, -7.352, -13.631], [-0.71, -1.291, -12.927], [-6.373, -2.663, -12.772], [-5.241, -5.342, -12.733], [-10.725, -8.19, -12.371], [-7.983, -9.223, -12.098], [-9.207, -3.961, -12.051], [-8.55, -6.562, -11.288], [-6.123, -7.662, -11.67], [-2.876, -5.622, -11.198], [-6.961, -4.416, -11.177], [-1.923, -2.171, -10.397], [-6.034, -1.499, -10.287], [-8.404, 0.117, -10.015], [-8.161, -2.176, -8.637], [-4.81, -4.155, -9.907], [-8.649, -6.306, -8.664], [-3.97, -1.966, -8.64], [-6.099, -6.402, -9.023], [-8.361, -4.233, -7.274], [-4.178, -4.061, -7.285], [-8.355, -8.27, -7.202], [0.016, -0.132, -7.29], [-11.76, -6.185, -8.515], [-10.414, -4.132, -5.901], [-6.254, -4.17, -5.936], [-10.418, -8.333, -5.877], [-6.221, -8.292, -5.931], [-10.389, -6.233, -4.298], [-6.233, -6.233, -4.298], [-6.233, -2.078, -4.298], [-2.078, -2.078, -4.298], [-8.311, -6.233, -2.695], [-4.156, -6.233, -2.695], [-4.156, -2.078, -2.695], [-8.311, -2.078, -2.695], [-8.311, -4.156, -1.348], [-4.156, -4.156, -1.348], [-8.311, -8.311, -1.348], [0.0, 0.0, -1.348], [-10.389, -4.156, 0.0], [-6.233, -4.156, 0.0], [-10.389, -8.311, 0.0], [-6.233, -8.311, 0.0], [-10.389, -6.233, 1.603], [-6.233, -6.233, 1.603], [-6.233, -2.078, 1.603], [-2.078, -2.078, 1.603], [-8.311, -6.233, 3.206], [-4.156, -6.233, 3.206], [-4.156, -2.078, 3.206], [-8.311, -2.078, 3.206], [-8.311, -4.156, 4.554], [-4.156, -4.156, 4.554], [-8.311, -8.311, 4.554], [0.0, 0.0, 4.554], [-10.389, -4.17, 5.915], [-6.233, -4.146, 5.913], [-10.393, -8.311, 5.898], [-6.232, -8.332, 5.896], [-6.233, -6.249, 7.481], [-2.043, -2.088, 7.514], [-6.236, -2.06, 7.516], [-10.434, -6.253, 7.52], [-8.317, -6.209, 9.076], [-4.136, -2.101, 9.092], [-4.199, -6.303, 9.145], [-8.293, -2.044, 9.16], [-8.214, -8.292, 10.374], [-4.16, -4.204, 10.433], [-8.335, -4.147, 10.454], [-0.016, -0.013, 10.618], [-10.417, -4.223, 11.764], [-6.071, -0.102, 11.812], [-6.24, -4.083, 11.819], [-2.172, -0.025, 11.979], [-6.086, -2.091, 13.192], [-12.25, -8.257, 13.273], [-3.383, -2.036, 13.25], [-4.667, -5.74, 13.602], [-9.037, -6.689, 13.586], [-7.18, -4.753, 14.125], [-10.35, -4.256, 14.211], [-6.573, -7.715, 14.443], [-8.451, -2.308, 14.551], [-4.93, -3.494, 15.288], [-5.141, -0.64, 15.336], [-11.036, -6.663, 15.409], [-2.661, -1.937, 15.913], [-2.986, -4.478, 16.34], [-0.208, -0.343, 16.369], [-5.304, -5.97, 16.454], [-6.904, -4.351, 16.396], [-8.206, -6.478, 16.548], [-9.149, -3.817, 16.931], [-6.572, -8.109, 16.876], [-10.442, -8.153, 17.159], [-6.761, -2.224, 17.424], [-4.289, -3.531, 17.983], [-11.072, -6.056, 18.098], [-4.252, -0.61, 18.156], [-1.555, -1.594, 18.586], [-7.037, -4.659, 18.753], [-5.679, -7.187, 18.892], [-7.252, -0.196, 19.309], [-7.886, -2.618, 19.516], [-3.412, -2.428, 19.781], [-8.812, -6.621, 19.832], [-10.014, -4.0, 19.858], [-4.512, -4.892, 20.374], [-5.66, -2.26, 20.408], [-11.076, -6.416, 20.451], [-6.621, -6.192, 20.715], [-3.088, -0.366, 20.903], [-8.882, -1.674, 21.358], [-7.502, -4.191, 21.468], [-4.642, -7.231, 21.735], [-10.262, -8.181, 22.048], [-3.38, -2.842, 22.14], [-10.078, -5.388, 22.265]]}, "structure_relaxed_in_r2scan": {"lattice_angstrom": [[-8.311, 0.0, 0.0], [-4.156, -8.311, 0.0], [1.238, 2.816, 37.611]], "species": ["Pd", "P", "Pd", "P", "Pd", "Pd", "P", "Pd", "P", "Pd", "Pd", "Pd", "Pd", "Pd", "Pd", "Pd", "As", "In", "As", "In", "In", "Pd", "As", "Pd", "As", "As", "In", "Al", "Al", "Al", "Al", "As", "As", "As", "As", "As", "In", "In", "In", "In", "As", "As", "As", "As", "Al", "Al", "Al", "Al", "As", "As", "As", "As", "In", "In", "In", "In", "As", "As", "As", "As", "Al", "Al", "Al", "Al", "As", "As", "As", "As", "In", "In", "In", "In", "As", "As", "As", "As", "Al", "Al", "Al", "Al", "As", "As", "As", "As", "Pd", "Pd", "In", "In", "In", "Pd", "Pd", "Pd", "In", "Pd", "Pd", "Pd", "Pd", "P", "Pd", "Pd", "P", "Pd", "Pd", "P", "P", "Pd", "Pd", "Pd", "Pd", "Pd", "Pd", "Pd", "Pd", "P", "P", "Pd", "Pd", "Pd", "Pd", "P", "P", "Pd", "Pd", "Pd", "Pd", "Pd", "Pd", "Pd"], "cartesian_positions_angstrom": [[-4.708, -1.158, -14.805], [-5.301, -3.596, -14.624], [-6.515, -7.673, -14.461], [-9.254, -3.32, -14.326], [-7.76, -5.13, -14.248], [-10.552, -5.915, -13.891], [-8.726, -7.329, -13.525], [-3.19, -3.233, -13.6], [-4.305, -7.331, -13.628], [-0.765, -1.321, -12.975], [-6.294, -2.654, -12.795], [-5.239, -5.311, -12.785], [-10.734, -8.22, -12.426], [-7.943, -9.198, -12.171], [-9.199, -3.977, -12.082], [-8.536, -6.569, -11.259], [-6.067, -7.65, -11.662], [-2.846, -5.667, -11.188], [-6.918, -4.408, -11.171], [-1.93, -2.178, -10.42], [-6.042, -1.533, -10.307], [-8.369, 0.156, -9.945], [-8.194, -2.164, -8.637], [-4.765, -4.226, -9.847], [-8.715, -6.312, -8.632], [-3.986, -1.97, -8.662], [-6.134, -6.402, -9.059], [-8.381, -4.228, -7.271], [-4.196, -4.077, -7.296], [-8.364, -8.286, -7.2], [-0.002, -0.112, -7.289], [-11.668, -6.203, -8.478], [-10.436, -4.133, -5.893], [-6.27, -4.162, -5.931], [-10.429, -8.339, -5.869], [-6.235, -8.299, -5.918], [-10.389, -6.233, -4.298], [-6.233, -6.233, -4.298], [-6.233, -2.078, -4.298], [-2.078, -2.078, -4.298], [-8.311, -6.233, -2.695], [-4.156, -6.233, -2.695], [-4.156, -2.078, -2.695], [-8.311, -2.078, -2.695], [-8.311, -4.156, -1.348], [-4.156, -4.156, -1.348], [-8.311, -8.311, -1.348], [0.0, 0.0, -1.348], [-10.389, -4.156, 0.0], [-6.233, -4.156, 0.0], [-10.389, -8.311, 0.0], [-6.233, -8.311, 0.0], [-10.389, -6.233, 1.603], [-6.233, -6.233, 1.603], [-6.233, -2.078, 1.603], [-2.078, -2.078, 1.603], [-8.311, -6.233, 3.206], [-4.156, -6.233, 3.206], [-4.156, -2.078, 3.206], [-8.311, -2.078, 3.206], [-8.311, -4.156, 4.554], [-4.156, -4.156, 4.554], [-8.311, -8.311, 4.554], [0.0, 0.0, 4.554], [-10.386, -4.165, 5.913], [-6.232, -4.148, 5.913], [-10.39, -8.307, 5.895], [-6.231, -8.314, 5.897], [-6.226, -6.24, 7.501], [-2.033, -2.076, 7.502], [-6.226, -2.057, 7.511], [-10.42, -6.25, 7.52], [-8.316, -6.204, 9.092], [-4.121, -2.088, 9.071], [-4.179, -6.294, 9.148], [-8.284, -2.022, 9.146], [-8.228, -8.301, 10.381], [-4.143, -4.18, 10.418], [-8.321, -4.117, 10.448], [0.005, -0.008, 10.627], [-10.402, -4.128, 11.757], [-6.063, -0.081, 11.84], [-6.224, -4.1, 11.778], [-2.17, -0.042, 11.98], [-6.124, -2.117, 13.191], [-12.299, -8.281, 13.261], [-3.432, -2.012, 13.276], [-4.661, -5.745, 13.591], [-9.028, -6.672, 13.578], [-7.155, -4.717, 14.084], [-10.419, -4.28, 14.205], [-6.596, -7.704, 14.438], [-8.504, -2.315, 14.55], [-4.906, -3.487, 15.304], [-5.145, -0.647, 15.348], [-11.047, -6.697, 15.417], [-2.66, -1.895, 15.935], [-3.01, -4.519, 16.334], [-0.198, -0.359, 16.403], [-5.308, -5.953, 16.454], [-6.947, -4.347, 16.353], [-8.199, -6.485, 16.554], [-9.197, -3.838, 16.957], [-6.554, -8.09, 16.868], [-10.442, -8.187, 17.188], [-6.724, -2.249, 17.442], [-4.227, -3.535, 18.012], [-11.027, -6.082, 18.11], [-4.228, -0.602, 18.176], [-1.5, -1.591, 18.626], [-7.073, -4.674, 18.724], [-5.716, -7.183, 18.872], [-7.25, -0.203, 19.339], [-7.849, -2.637, 19.563], [-3.393, -2.374, 19.764], [-8.818, -6.61, 19.853], [-10.039, -3.988, 19.908], [-4.555, -4.922, 20.335], [-5.65, -2.254, 20.428], [-11.096, -6.415, 20.464], [-6.642, -6.188, 20.715], [-3.058, -0.36, 20.917], [-8.85, -1.69, 21.415], [-7.517, -4.2, 21.473], [-4.651, -7.258, 21.704], [-10.235, -8.188, 22.034], [-3.428, -2.871, 22.108], [-10.128, -5.398, 22.294]]}}], "notes_on_the_results": {"notes": ["in 1 of its 2 cells the two crystals have mixed, so the interface isn't abrupt: the barrier there is that of the mixed layer found, and not of the contact's own crystal and face, and the interface energy includes the heat of that reaction, as far as this thin cell and short search let it go", "the search could add or remove atoms at the chemical potentials given, as if from a reservoir, and the interface energy includes what that gained; had the two crystals been their only source, with pure elements left over or the alloy's proportions shifted, the same cells would give 1.09 J/m², or less if those elements reacted in turn", "along (001) this ordered alloy is a stack of pure planes, and the search tried only three of each face's four endings, so which parent compound's layer meets the contact, and a surplus of up to a plane, may come from that limit or from only a slight preference"]}, "run_times": ["structure search with the learned potential PET-MAD, 3 runs (128 to 195 atoms): 743 to 1,108 s each on 16 vCPUs (AMD EPYC).", "r²SCAN relaxation of a contact's cell in our DFT code (193 atoms): 130 s on 32 vCPUs (AMD EPYC).", "r²SCAN single point of a contact's cell in our DFT code, 2 runs (128 to 193 atoms): 136 to 185 s each on 32 vCPUs (AMD EPYC, Intel Xeon).", "r²SCAN single point of the bulk semiconductor in our DFT code (4 atoms): 5 s on 16 vCPUs (AMD EPYC).", "r²SCAN single points of the bulk references in our DFT code, 6 runs (1 to 16 atoms): 3 to 29 s each on 8 vCPUs (AMD EPYC, Intel Xeon).", "r²SCAN single points of the bulk references in our DFT code (1 atoms): 5 s on 16 vCPUs (AMD EPYC).", "r²SCAN relaxation of a contact's cell in our DFT code (128 atoms): 138 s on 16 vCPUs (AMD EPYC)."]}